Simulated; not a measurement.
{"formula": "CoZnAs", "space_group": "P4/nmm", "property": "electric field gradients and quadrupole couplings", "method": {"name": "r²SCAN", "program": "dft", "known_error": "In our tests on 74 crystals, none a known magnet or with a U, 83 quadrupole couplings lay typically 10% from the measured ones, but small ones can be far off, and in four salts with nearly degenerate d orbitals Fe's Mössbauer splittings were mostly 1.6 to 3 times too large."}, "notes": ["The gradients are for atoms at rest. Vzz is the tensor's principal value of largest size. A coupling is the size of eQVzz/h, for the isotope's tabulated quadrupole moment Q (Stone, IAEA, INDC(NDS)-0833, 2021).", "The gradients are those of the magnetic state, whose order, uneven filling of the orbitals or slight distortion can give a site a gradient or an asymmetry that the structure's symmetry forbids. Where it makes a site's atoms differ, the largest is given. An NQR line leaves out the hyperfine field of that order, which would split it.", "The remaining notes are on the crystal's structure and ground state.", "r²SCAN puts the magnetic metals Cr, Fe and Co too low in energy beside many of their compounds, so one that has been made can seem unstable, most of all where that element is among its competing phases.", "r²SCAN can give a metal moments that are too large, or that the real one lacks, and can choose the wrong order."], "caution": "Some of these results are doubtful; see the notes after them.", "structure": {"origin_choice": 2, "cell": {"a": 3.925, "c": 5.496}, "sites": [["Co", "2a", 0.75, 0.25, 0], ["Zn", "2c", 0.25, 0.25, 0.296], ["As", "2c", 0.25, 0.25, 0.7468]], "relaxed_in": "r²SCAN", "starting_structure": "a calculated one, made by putting other elements into a structure from the Materials Project or the Crystallography Open Database and relaxing it with the learned potential PET-OMat"}, "values": {"sites": {"Co": {"Vzz_1e21_V_per_m2": -2.27, "asymmetry": 0.0, "isotope": "59Co", "quadrupole_coupling_size_MHz": 23.1, "highest_NQR_line_MHz": 4.95}, "Zn": {"Vzz_1e21_V_per_m2": -4.07, "asymmetry": 0.0, "isotope": "67Zn", "quadrupole_coupling_size_MHz": 12.0, "highest_NQR_line_MHz": 3.61}, "As": {"Vzz_1e21_V_per_m2": -8.92, "asymmetry": 0.0, "Vzz_axis": "along c (towards a neighbouring Zn)", "isotope": "75As", "quadrupole_coupling_size_MHz": 67.1, "highest_NQR_line_MHz": 33.5}}}, "ground_state": {"method": "r²SCAN", "program": "dft", "energy_above_hull_meV_per_atom": 33, "magnetic_order": "antiferromagnetic", "kind_of_order_is_decided_in_this_method": false}, "notes_on_the_results": {"notes": ["By Löwdin's projections, As's p orbital along the axis of Vzz holds 1.46 electrons, and the two across it 1.34 each on average. These counts move charge from anions to cations, so they compare only between sites with like neighbours, and to about 0.03 electron. In our tests an imbalance of under 0.2 electron followed the gradient poorly.", "At Co and Zn, a coarser mesh of k-points may change the gradient by up to a quarter, or by 0.04 × 10²¹ V/m² where it is small.", "The remaining notes are on the crystal's structure and ground state.", "The magnetic order is undecided, since the lowest states are too close to rank with confidence."]}, "run_times": {"this_property": ["r²SCAN single point with electric field gradients, 2 runs (12 atoms, spin-polarised): 42 s (486 k-points) and 53 s (1,024 k-points) on 16 vCPUs (AMD EPYC).", "r²SCAN single point (12 atoms, 486 k-points, spin-polarised): 39 s on 16 vCPUs (AMD EPYC).", "Together these used 36 vCPU-minutes."]}}